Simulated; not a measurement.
{"formula": "RbInSb", "space_group": "C2/m", "property": "spin–orbit splittings at the band edges", "method": {"name": "r²SCAN with spin–orbit coupling", "program": "dft", "known_error": "In our tests on 11 semiconductors with no atom heavier than tellurium, r²SCAN's split-off energies were typically 5% under the measured ones (in Carrier and Wei, arXiv:cond-mat/0403409), while its gaps are usually too narrow, and its spin splittings have had only one test against measurement (Sakano et al., arXiv:1205.3005)."}, "notes": ["The bands, and so the gap, were made self-consistent with spin–orbit coupling, with no atom moved.", "The crystal has an inversion, which with time reversal keeps every level twofold, so no band's spins are split.", "Coordinates of k are in the reciprocal axes of the conventional cell."], "caution": "The crystal's structure or ground state is in some doubt; see the notes after the results.", "values": {"r²SCAN_gap_without_the_coupling_eV": 0.32, "r²SCAN_gap_with_the_coupling_eV": 0.28, "valence_top_at": "zone-boundary point k = (1, 0, −0.5)", "conduction_bottom_at": "near k = (0.69, 0, −0.17)", "valence_spin_splitting_meV": 0, "valence_spin_splitting_coefficient_α_eV_Å": 0, "conduction_spin_splitting_meV": 0, "conduction_spin_splitting_coefficient_α_eV_Å": 0}, "structure": {"cell": {"a": 12.128, "b": 4.599, "c": 8.803, "beta": 121.42}, "sites": [["Rb", "4i", 0.0616, 0, 0.3499], ["In", "4i", 0.3625, 0, 0.9554], ["Sb", "4i", 0.2976, 0, 0.2369]], "relaxed_in": "r²SCAN+rVV10", "starting_structure": "a calculated one from the Open Quantum Materials Database"}, "ground_state": {"method": "r²SCAN+rVV10", "program": "dft", "energy_above_hull_meV_per_atom": 0, "magnetic_order": "none"}, "notes_on_the_results": {"notes": ["Without the coupling, neither edge is a threefold level that lies clear of the other bands, so no split-off energy is given.", "The remaining notes are on the crystal's structure and ground state.", "In r²SCAN+rVV10, a gap as narrow as this crystal's is often half the real one, or less."]}, "run_times": {"this_property": ["r²SCAN single point, 2 runs (6 atoms): 6 s (48 k-points) and 26 s (192 k-points) on 4 vCPUs.", "r²SCAN single point with band energies (6 atoms, 108 k-points, bands at 185 k-points): 9 s on 16 vCPUs (AMD EPYC).", "r²SCAN single point with band energies, 3 runs (6 atoms, 108 k-points): from 11 s (bands at 26 k-points) to 27 s (bands at 37 k-points) on 4 vCPUs, summing to 49 s.", "r²SCAN+SOC single point with band energies (6 atoms, 72 k-points, with a search for the band edges over many further k-points): 12 s on 16 vCPUs (AMD EPYC).", "Together these used 11 vCPU-minutes."]}}